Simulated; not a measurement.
{"material": "P-1 HfZrO₄(001) on I4/mmm WSi₂(001)", "what": "A dielectric film's permittivity, and the inverse capacitance of its ideal interface, calculated in r²SCAN+rVV10", "check_against_measurements": "The interface capacitance from this method failed its check against measurements, so it is only an ideal, abrupt interface's and shouldn't be taken for a real device's. On six measured capacitors it did worse than guessing, being about 60 m²/F too low for two of amorphous Al₂O₃, for which sapphire stood in, and from 7 too low to 9 too high for the others. The permittivities were far better than guessing, but also missed the bars that were set beforehand: the static one through a few crystals with soft modes, and the electronic one narrowly.", "cell": {"method": "Both lattices are from r²SCAN+rVV10 in VASP, and the electrode is strained to fit the film. This is the pair's smallest fit, whose faces needn't be those that would grow. The learned potential PET-MAD, with D3's dispersion, relaxed 32 placings and chose the endings and how the two lie. r²SCAN+rVV10 in our DFT code then relaxed the stack to 0.01 eV/Å, within any symmetry that it nearly had, and with the electrode's last 3 Å held where that potential left it. The DFT runs have no spin. It wasn't searched for unstable modes, and nothing tests whether the two would react.", "film": {"bulk_lattice_lengths_A": [5.118, 5.194, 5.295], "atoms": 120, "thickness_between_outer_atoms_A": 25.7, "plane_at_the_interface_before_relaxing": "2 O"}, "electrode": {"bulk_lattice_lengths_A": [3.204, 3.204, 7.795], "atoms": 45, "thickness_between_outer_atoms_A": 10.3, "plane_at_the_interface_before_relaxing": "5 Si", "strain_in_the_plane": "+2.5% and +1.0%"}, "shortest_distance_across": "1.70 Å, from the electrode's Si to the film's O"}, "warnings": ["The film is one ordered cell that stands in for an alloy, and its face is named on that cell's axes."], "definitions": "The permittivity is along the film's normal. For a film of thickness t, 1/C per area is t/(ε ε₀) plus this one interface's inverse capacitance, and a capacitor's other interface adds its own. t counts from where the film would begin if all its atoms had the density of its middle, and each Å by which that plane is moved into the film adds 11.29/ε m²/F. A negative value only means that the film acts thinner than t. The added oxide thickness is the same quantity in Å of SiO₂. The electrode's imperfect screening is included. A small part of that, the Fermi level's rise within its bands, was worked out from its levels outside the program. Here t counts from 1.25 Å above the electrode's highest atom. Our DFT code's own output counts t from the input's dielectric_boundary, midway between the two sides, and lacks that small part, so it prints another value.", "with_relaxed_ions": {"method": "r²SCAN+rVV10, on 4×4 k-points with 0.15 eV of Gaussian smearing. A charged sheet over the film draws in 3×10¹² electrons per cm², and the values come from a straight line through the potential's change in the film. The ions relax in its field, at 0 K, with the film free along its normal and in shear but clamped in its plane. Constant forces cancel those that the first relaxation left.", "program": "Our DFT code (PAW, 500 eV)", "known_error": "The permittivity was a median of 4% from measurements at room temperature, on 39 crystals, but four of the five measured above 30 came out 18 to 110% too high. The inverse capacitance failed its check, and in trials on about 40 stacks a thicker film, a tighter relaxation or an electrode's finer k-mesh moved it by up to 0.8 m²/F, but for one that then fell into another structure.", "errors_from_the_lines_bend_and_any_leak_alone": {"permittivity": 0.04, "inverse_capacitance_m2_per_F": 0.03}, "static_permittivity": 15.4, "inverse_interface_capacitance_m2_per_F": 0.2, "added_oxide_thickness_A": 0.1}, "with_frozen_ions": {"method": "r²SCAN+rVV10, on 4×4 k-points with 0.15 eV of Gaussian smearing. A charged sheet over the film draws in 3×10¹² electrons per cm², and the values come from a straight line through the potential's change in the film. The ions are frozen.", "program": "Our DFT code (PAW, 500 eV)", "known_error": "The permittivity was 5% too high on average, against 36 measured crystals. This inverse capacitance wasn't compared with measurements. A k-mesh twice as fine moved it by up to 0.3 m²/F on ten electrodes. VASP repeated it within 0.5 on five of the six stacks that had a value in both codes.", "errors_from_the_lines_bend_and_any_leak_alone": {"permittivity": 0.007, "inverse_capacitance_m2_per_F": 0.05}, "electronic_permittivity": 4.52, "inverse_interface_capacitance_m2_per_F": -0.2, "added_oxide_thickness_A": -0.1}, "bulk_crystal": {"method": "The dielectric response of the film's bulk crystal in r²SCAN+rVV10, along the film's normal, at 0 K and in a fixed cell", "program": "our DFT code", "known_error": "Against measurements, the electronic value was 5% too high on average (41 crystals). The static one was a median of 5% off (43), but up to 60% too high where a mode is soft, and over three times too high in rutile.", "pressure_at_this_lattice_GPa": -0.1, "static_permittivity": 15.5, "electronic_permittivity": 4.53}, "structure": {"about": "As relaxed above. The first 120 atoms are the film's.", "cell_in_the_plane_A": [[-5.106, 5.194], [-5.131, -5.194]], "symbols": "O O Zr Hf O O O O Hf Zr O O O O Zr Hf O O O O Hf Zr O O O O Zr Hf O O O O Hf Zr O O O O Zr Hf O O O O Hf Zr O O O O Zr Hf O O O O Hf Zr O O O O Zr Hf O O O O Hf Zr O O O O Zr Hf O O O O Hf Zr O O O O Zr Hf O O O O Hf Zr O O O O Zr Hf O O O O Hf Zr O O O O Zr Hf O O O O Hf Zr O O Si W Si Si W Si Si W Si Si W Si Si W Si Si W Si Si W Si Si W Si Si W Si Si W Si Si W Si Si W Si Si W Si Si W Si Si W Si", "positions_A": "-6.57 -1.49 43.50; -4.27 1.07 43.16; -7.80 -0.20 42.61; -5.43 -2.73 42.33; -3.90 3.68 41.84; -1.88 1.35 41.44; -6.64 -1.19 40.93; -4.67 1.71 40.41; -2.99 2.85 40.02; -0.74 0.26 39.65; -9.33 -0.91 39.26; -2.33 1.35 38.69; -6.99 -1.33 38.36; -5.14 -4.25 37.73; -8.54 -0.20 37.40; -6.32 -2.78 36.99; -4.61 3.52 36.66; -2.76 1.31 36.02; -7.41 -1.24 35.76; -5.56 -3.45 35.08; -3.83 2.84 34.79; -1.62 0.24 34.37; -5.01 4.34 34.07; -3.20 1.37 33.39; -7.82 -1.33 33.15; -0.89 0.89 32.45; -9.40 -0.20 32.17; -7.18 -2.79 31.74; -5.46 -1.72 31.46; -3.62 1.29 30.76; -8.26 -1.25 30.54; -6.43 -3.44 29.84; -4.69 2.83 29.56; -2.48 0.24 29.13; -5.87 -0.85 28.85; -4.06 1.37 28.15; -8.68 -1.33 27.92; -1.74 0.89 27.22; -5.14 -0.21 26.93; -2.92 2.39 26.51; -6.32 -1.72 26.23; -4.48 1.28 25.53; -3.99 3.93 25.29; -2.14 1.72 24.63; -5.57 -2.37 24.32; -3.33 0.23 23.90; -6.74 -0.87 23.61; -4.90 1.36 22.91; -4.41 3.86 22.65; -2.57 0.93 22.06; -6.01 -0.21 21.69; -3.76 2.35 21.27; -7.18 -1.71 21.01; -5.32 -3.90 20.36; -4.91 3.89 20.03; -2.87 1.53 19.50; -6.48 -2.32 19.08; -3.97 0.16 18.52; -7.79 -1.07 18.42; -5.89 -3.84 17.81; -1.45 -1.49 43.50; -4.28 -4.13 43.16; -2.68 -0.20 42.61; -5.42 2.47 42.33; -3.91 -1.51 41.84; -7.00 1.35 41.44; -1.53 -1.19 40.93; -4.68 -3.48 40.41; -3.00 -2.34 40.02; -5.86 0.26 39.65; -4.21 -0.91 39.26; -7.45 1.35 38.69; -1.87 -1.33 38.36; -5.13 0.94 37.73; -3.42 -0.20 37.40; -6.31 2.41 36.99; -4.62 -1.68 36.66; -7.87 1.31 36.02; -2.29 -1.24 35.76; -5.55 1.75 35.08; -3.84 -2.36 34.79; -6.74 0.24 34.37; -5.02 -0.86 34.07; -8.31 1.37 33.39; -2.70 -1.33 33.15; -6.01 0.89 32.45; -4.28 -0.20 32.16; -7.17 2.40 31.74; -5.45 3.48 31.46; -8.74 1.29 30.76; -3.14 -1.25 30.54; -6.42 1.76 29.84; -4.70 -2.37 29.56; -7.60 0.24 29.13; -5.86 4.34 28.85; -4.07 -3.83 28.15; -3.56 -1.33 27.92; -6.86 0.89 27.22; -5.13 4.99 26.94; -2.92 -2.80 26.51; -6.31 3.48 26.22; -4.49 -3.91 25.54; -4.00 -1.27 25.29; -7.26 1.73 24.63; -5.55 2.82 24.32; -8.45 0.24 23.90; -1.64 -0.91 23.57; -4.92 -3.84 22.93; -4.44 -1.33 22.64; -7.68 0.96 22.03; -0.88 -0.20 21.68; -3.82 -2.81 21.27; -2.17 -1.60 20.85; -5.32 1.23 20.29; -4.83 -1.28 19.89; -8.04 1.57 19.45; -6.39 2.67 19.18; -9.28 0.21 18.68; -2.43 -1.30 17.95; -4.94 2.08 17.83; -8.52 0.40 6.00; -5.44 4.56 7.23; -8.52 0.40 8.49; -5.44 4.55 9.78; -8.53 0.40 11.07; -5.44 4.55 12.35; -8.53 0.37 13.66; -5.43 4.50 14.93; -8.54 0.44 16.15; -2.38 -1.68 6.00; -4.44 -2.72 7.23; -2.39 -1.68 8.49; -4.44 -2.71 9.78; -2.39 -1.68 11.07; -4.44 -2.71 12.35; -2.37 -1.67 13.65; -4.40 -2.67 14.88; -2.43 -1.54 16.22; -5.45 -0.64 6.00; -7.50 -1.68 7.23; -5.45 -0.64 8.49; -7.50 -1.67 9.78; -5.45 -0.63 11.07; -7.50 -1.68 12.37; -5.47 -0.62 13.71; -7.51 -1.72 14.92; -5.47 -0.68 16.32; -4.42 2.48 6.00; -6.47 1.44 7.23; -4.42 2.48 8.49; -6.47 1.44 9.78; -4.42 2.48 11.07; -6.48 1.44 12.36; -4.42 2.45 13.65; -6.51 1.44 14.90; -4.54 2.42 16.20; -6.48 -3.75 6.00; -3.41 0.40 7.23; -6.49 -3.75 8.49; -3.41 0.40 9.78; -6.49 -3.76 11.07; -3.41 0.40 12.37; -6.48 -3.75 13.65; -3.40 0.45 15.03; -6.31 -3.85 16.16"}, "run_times": ["structure search with the learned potential PET-MAD and D3 (165 atoms): 348 s on 16 vCPUs (AMD EPYC).", "r²SCAN+rVV10 relaxation of the stack in our DFT code (165 atoms): 585 s on 32 vCPUs (AMD EPYC).", "r²SCAN+rVV10 gating of the stack with frozen ions in our DFT code (165 atoms): 782 s on 32 vCPUs (AMD EPYC).", "r²SCAN+rVV10 gating of the stack with relaxed ions in our DFT code (165 atoms): 2,258 s on 60 vCPUs (Intel Xeon).", "r²SCAN+rVV10 dielectric response of the bulk crystal in our DFT code (12 atoms): 99 s on 16 vCPUs (AMD EPYC)."]}